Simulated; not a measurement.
{"formula": "Rb2SmYSe4", "space_group": "P2/m", "property": "Bader charges", "method": {"name": "r²SCAN+rVV10, with Bader's analysis of the density", "program": "our DFT code", "known_error": "In our tests on ten compounds of lanthanides with 4f in the core, our DFT code's charge on the lanthanide was 0.03 to 0.08 e higher than VASP's, and no other element's differed by more."}, "notes": ["A Bader charge is not an oxidation state: in a salt it's usually smaller, and in an alloy it also counts how the atoms share the space.", "Our own script averages the atoms' charges, and gives any maximum of the density on a bond between two like atoms of a non-metal or metalloid to those atoms.", "The remaining notes are on the crystal's structure and ground state.", "Sm is calculated as trivalent, with its 4f electrons held in the core, so their moment and levels are left out. Its PAW file is pslibrary's, regenerated with an added f projector that was set by agreement with VASP.", "Sm's empty 4f level may really lie below the conduction band, and narrow the gap.", "The gap in r²SCAN+rVV10 is usually too narrow, unless a real 4f level lies inside it."], "values": {"mean_charges_e": {"Rb": 0.79, "Sm": 1.89, "Y": 1.98, "Se": -1.36}, "mean_basin_volumes_Å3": {"Rb": 28.2, "Sm": 18.7, "Y": 15.5, "Se": 38.8}}, "structure": {"cell": {"a": 7.342, "b": 4.239, "c": 8.272, "beta": 107.2}, "sites": [["Rb", "1a", 0, 0, 0], ["Rb", "1e", 0.5, 0.5, 0], ["Sm", "1f", 0, 0.5, 0.5], ["Y", "1g", 0.5, 0, 0.5], ["Se", "2m", 0.2375, 0, 0.7004], ["Se", "2n", 0.2711, 0.5, 0.3014]], "relaxed_in": "r²SCAN+rVV10", "starting_structure": "a calculated one from the Alexandria database"}, "ground_state": {"method": "r²SCAN+rVV10", "program": "our DFT code", "energy_above_hull_meV_per_atom": 2, "magnetic_order_without_4f_moments": "none"}, "run_times": {"this_property": ["Our DFT code, r²SCAN+rVV10 single point with Bader charges (8 atoms, 168 k-points): 45 s on 4 vCPUs (Intel Xeon)."]}}